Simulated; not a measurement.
{"formula": "Sr2Au4AlGe3", "space_group": "P-4m2", "property": "electric field gradients and quadrupole couplings", "method": {"name": "r²SCAN", "program": "dft", "known_error": "These runs use's own PAW data, which differ from the ground state's."}, "notes": ["The gradients are for atoms at rest. Vzz is the tensor's principal value of largest size. A coupling is the size of eQVzz/h, for the isotope's tabulated quadrupole moment Q (Stone, IAEA, INDC(NDS)-0833, 2021). A site's number counts its element's sites in the structure's order.", "Spin–orbit coupling is left out, which can move the gradients at and beside Au. In our tests it moved some heavy elements' by next to nothing, and Bi's in Bi₂Se₃ by over half."], "caution": "Some of these results are doubtful; see the notes after them.", "values": {"sites": {"Sr": {"Vzz_1e21_V_per_m2": 1.68, "asymmetry": 0.95, "isotope": "87Sr", "quadrupole_coupling_size_MHz": 12.4, "highest_NQR_line_MHz": 1.9}, "Au1": {"Vzz_1e21_V_per_m2": -3.8, "asymmetry": 0.0, "Vzz_axis": "along c", "isotope": "197Au", "quadrupole_coupling_size_MHz": 50.3, "highest_NQR_line_MHz": 25.1}, "Au2": {"Vzz_1e21_V_per_m2": -3.67, "asymmetry": 0.0, "Vzz_axis": "along c", "isotope": "197Au", "quadrupole_coupling_size_MHz": 48.5, "highest_NQR_line_MHz": 24.3}, "Au3": {"Vzz_1e21_V_per_m2": 2.5, "asymmetry": 0.92, "Vzz_axis": "at right angles to c", "isotope": "197Au", "quadrupole_coupling_size_MHz": 33.1, "highest_NQR_line_MHz": 18.8}, "Al": {"Vzz_1e21_V_per_m2": -1.82, "asymmetry": 0.0, "isotope": "27Al", "quadrupole_coupling_size_MHz": 6.44, "highest_NQR_line_MHz": 1.93}, "Ge1": {"Vzz_1e21_V_per_m2": -4.45, "asymmetry": 0.0, "isotope": "73Ge", "quadrupole_coupling_size_MHz": 21.1, "highest_NQR_line_MHz": 3.52}, "Ge2": {"Vzz_1e21_V_per_m2": 2.18, "asymmetry": 0.55, "isotope": "73Ge", "quadrupole_coupling_size_MHz": 10.3, "highest_NQR_line_MHz": 1.68}}}, "structure": {"cell": {"a": 4.447, "c": 10.769}, "sites": [["Sr", "2g", 0, 0.5, 0.2429], ["Au", "1a", 0, 0, 0], ["Au", "1b", 0.5, 0.5, 0], ["Au", "2g", 0, 0.5, 0.6286], ["Al", "1c", 0.5, 0.5, 0.5], ["Ge", "1d", 0, 0, 0.5], ["Ge", "2g", 0, 0.5, 0.8674]], "relaxed_in": "r²SCAN", "starting_structure": "a calculated one from the Alexandria database"}, "ground_state": {"method": "r²SCAN", "program": "dft", "energy_above_hull_meV_per_atom": 16, "magnetic_order": "none"}, "notes_on_the_results": {"notes": ["At Au1, a coarser mesh of k-points changes the gradient by 6%.", "At Au2, a coarser mesh of k-points changes the gradient by 10%.", "At Au3, a coarser mesh of k-points changes the gradient by 6%.", "By Löwdin's projections in the DFT code, Au1's d orbitals hold 9.61 electrons, and dxy + dx²−y² − (dxz + dyz)/2 − dz² is +0.03, with z along the axis of Vzz; Au2's d orbitals hold 9.61 electrons, and dxy + dx²−y² − (dxz + dyz)/2 − dz² is +0.02, with z along the axis of Vzz; Au3's d orbitals hold 9.54 electrons, and dxy + dx²−y² − (dxz + dyz)/2 − dz² is +0.01, with z along the axis of Vzz. These counts move charge from anions to cations, so they compare only between sites with like neighbours, and to about 0.03 electron. A positive imbalance makes Vzz more positive, but uneven p orbitals, which aren't counted, often outweigh it.", "The gradient at Au1, Au2 and Au3 is less sure than the known error says. Those of linear gold(I) were 11 to 38% too small, and those of square-planar gold(III) up to 1.9 mm/s off, most of all where the measured one is near zero.", "At Sr, Al, Ge1 and Ge2, a coarser mesh of k-points may change the gradient by up to a quarter, or by 0.04 × 10²¹ V/m² where it is small.", "Where the asymmetry is near 1, Vzz's sign and axis say little."]}, "run_times": {"this_property": ["r²SCAN single point with electric field gradients (10 atoms, 1,960 k-points): 2.7 min on 4 vCPUs (Intel Xeon).", "r²SCAN single point with electric field gradients on a coarser k-mesh as a check (10 atoms, 864 k-points): 2.0 min on 4 vCPUs (Intel Xeon).", "r²SCAN single point (10 atoms, 384 k-points): 37 s on 4 vCPUs (AMD EPYC).", "Together these used 22 vCPU-minutes."]}}